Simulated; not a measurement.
{"formula": "Cs2RbNpF8", "space_group": "I-4m2", "property": "magnetic ground state among collinear orders", "method": {"name": "r²SCAN+U (U = 1 eV on Np)", "program": "dft", "known_error": "Our tests don't give its error for the magnetic order of a compound of Np or Pu, and it can choose the wrong order, or give one to a crystal that really has none."}, "notes": ["The moments are spins alone, and a site's is that within a sphere whose radius is about 0.4 of its atom's shortest bond.", "The values with spin–orbit coupling rest on a further run, with no atom moved and the spins started along c. All the others leave it out. A small change in an actinide's spin doesn't show that the coupling matters little.", "The moments on neptunium are the spins alone, without the orbital moment, which opposes the spin and is usually as large or larger. The real moments on neptunium, and their order, may be quite different, or they may vanish.", "With spin–orbit coupling a gap in r²SCAN+U is usually too narrow, so it needn't be nearer the real one than the gap without."], "caution": "Some of these results are doubtful; see the notes after them.", "structure": {"cell": {"a": 6.429, "c": 12.238}, "sites": [["Cs", "2a", 0, 0, 0], ["Cs", "2c", 0, 0.5, 0.25], ["Rb", "2b", 0, 0, 0.5], ["Np", "2d", 0, 0.5, 0.75], ["F", "16j", 0.1941, 0.3009, 0.6462]], "relaxed_in": "r²SCAN+U (U = 1 eV on Np)", "starting_structure": "a calculated one from the Alexandria database"}, "values": {"magnetic_order": "ferromagnetic", "kind_of_order_is_decided_in_this_method": false, "net_moment_μB_per_formula_unit": 2.0, "magnetisation_T": 0.092, "site_moments_μB": {"Np": 1.8}, "with_spin_orbit": {"sizes_of_spin_moments_μB": {"Np": 1.69}, "net_spin_moment_μB_per_formula_unit": 1.89}, "without_it_on_the_same_k_points": {"sizes_of_spin_moments_μB": {"Np": 1.8}, "net_spin_moment_μB_per_formula_unit": 2.0}, "list_of_orders": [{"order": "spins opposed in none of the Np–Np pairs at 6.43 Å and all at 7.62 Å", "energy_meV_per_magnetic_atom": -0.1}, {"order": "parallel spins", "energy_meV_per_magnetic_atom": 0}, {"order": "spins opposed in half of the Np–Np pairs at 6.43 Å and half at 7.62 Å", "energy_meV_per_magnetic_atom": 0.0}, {"order": "spins opposed in all of the Np–Np pairs at 6.43 Å and half at 7.62 Å", "energy_meV_per_magnetic_atom": 0.1}]}, "ground_state": {"method": "r²SCAN+U", "program": "dft", "energy_above_hull_meV_per_atom": 0}, "notes_on_the_results": {"notes": ["By their coarse meshes of k-points, the list's energies can be several meV off.", "The lowest orders that were compared lie within 1 meV per magnetic atom of each other, so in this method the crystal would order only below about 10 K, if at all, unless other pairs of spins couple more strongly.", "The magnetic order is undecided, since the lowest states are too close to rank with confidence. One of them has opposed spins and no net moment, and the values are for another.", "This is the lowest state found from five collinear starts. The list's distances and energies, per Np, are from rougher runs with fewer k-points, on the structure relaxed from parallel spins. With the full k-points, and relaxed only where that promised a gain, the best other state lies within 0.1 meV per Np of it. The list leaves out the state without moments, which lies at +1632.", "The electrons with a U may settle in several states, and this is the lowest that a search found in this cell. The orbitals with a U have less symmetry than the starting structure, and the atoms were free to follow. A run that starts from free atoms' orbitals, with high parallel spins, ends instead in a metal. That lies 33 meV per atom above the lowest state that a search of the orbitals finds, with both on a starting guess that a learned potential had relaxed and DFT hadn't."]}}